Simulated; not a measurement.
{"formula": "Na2PbTeSe", "space_group": "Cmcm", "property": "effective masses", "method": {"name": "r²SCAN+rVV10 without spin–orbit coupling or phonons, as the bare bands' conductivity masses, averaged over each edge's carriers at 300 K", "program": "The DFT code and BoltzTraP2 26.3.1", "known_error": "Without spin–orbit coupling, masses in compounds of Tl, Pb, Bi, Po or At can be far off, and in our tests on two lead chalcogenides were about four times the measured ones or more."}, "notes": ["A carrier's mass is the harmonic mean over directions.", "The distance to the next band is the least at one k-point, among the states within 0.1 eV of the edge.", "Spin–orbit coupling on its heavy atoms can change the masses markedly.", "Values are capped at 50 mₑ. A heavier mass is only rough, and the interpolation's noise can make it far too light.", "Coordinates of k are in the reciprocal axes of the conventional cell.", "The remaining notes are on the crystal's structure and ground state.", "Without spin–orbit coupling, the gap in r²SCAN+rVV10 of a compound of Pb, Bi or Po can be far wider than the real one, as it is in PbTe and Bi₂Te₃.", "With spin–orbit coupling a gap in r²SCAN+rVV10 is usually too narrow, so it needn't be nearer the real one than the gap without."], "caution": "Some of these results are doubtful; see the notes after them.", "structure": {"cell": {"a": 4.58, "b": 16.683, "c": 8.4}, "sites": [["Na", "8f", 0, 0.1678, 0.0144], ["Pb", "4c", 0, 0.5174, 0.25], ["Te", "4c", 0, 0.7014, 0.25], ["Se", "4a", 0, 0, 0]], "relaxed_in": "r²SCAN+rVV10", "starting_structure": "a calculated one from the Alexandria database"}, "values": {"electron_mass_mₑ": 0.21, "electron_masses_by_direction_mₑ": {"along a": 0.12, "along c": 0.18, "along b": 3.1}, "electron_density_of_states_mass_mₑ": 0.37, "effective_density_of_conduction_states_at_300_K_per_cm3": 5.6e+18, "conduction_bottom_at": "Γ", "distance_to_the_next_conduction_band_eV": 0.04, "hole_mass_mₑ": 0.23, "hole_masses_by_direction_mₑ": {"along c": 0.13, "along a": 0.19, "along b": "over 50"}, "hole_density_of_states_mass_mₑ": 0.76, "effective_density_of_valence_states_at_300_K_per_cm3": 1.7e+19, "valence_top_at": "zone-boundary point k = (0.5, 0.5, 0)", "distance_to_the_next_valence_band_eV": 0.93}, "ground_state": {"method": "r²SCAN+rVV10", "program": "dft", "energy_above_hull_meV_per_atom": 78, "magnetic_order": "none"}, "notes_on_the_results": {"notes": ["Holes, whose edge lies at the zone-boundary point k = (0.5, 0.5, 0): 0.13 mₑ along c, 0.19 along a and 69 along b, with a harmonic mean of 0.23. Their density-of-states mass, with all bands and valleys, is 0.76 mₑ. At the edge's own wavevector, the next band lies 1.01 eV lower. Among the states within 0.1 eV of the edge, that vertical distance falls to about 0.93 eV.", "With spin–orbit coupling the conduction bottom is at the zone-boundary point k = (0, 1, 0), so the electrons' masses may differ from these."]}, "run_times": {"this_property": ["r²SCAN+rVV10 single point with band energies, 6 runs (10 atoms, 80 k-points): from 9 s (bands at 37 k-points) to 26 s (bands at 252 k-points) on 16 vCPUs (Intel Xeon), summing to 1.9 min.", "BoltzTraP2, band interpolation and Boltzmann transport (10 atoms, 3 bands, 720 irreducible k-points): 15 s on 4 vCPUs (AMD EPYC).", "Together these used 32 vCPU-minutes."]}}